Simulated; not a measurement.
{"formula": "LiScMgPt", "space_group": "F-43m", "property": "optical response and colour of a metal", "method": {"name": "r²SCAN", "program": "dft", "known_error": "In our tests on 21 metals, its reflectance near 633 nm missed the measured one by 4 percentage points in the median, but by 19 to 28 in copper, TiN and AuAl₂, and in an earlier test by 38 in VN."}, "notes": ["The spectrum is that of independent particles, without local fields or spin–orbit coupling. The free electrons' damping isn't calculated, but taken as 0.1 eV. The transitions between bands are smeared by 0.1 eV, and their lifetimes, which would smooth peaks and dips, are left out.", "A reflectance is a flat surface's at normal incidence, and the colour is that of its mirror reflection in daylight. They and ε are means over polarisations. The film is free-standing and has that mean ε, and the sunlight is AM1.5G. The sphere is far smaller than the wavelength, and a value for a range is a mean over photon energy. The dip is the lowest clear local minimum from 390 to 750 nm, and its place is only rough.", "The lowest plasmon is taken as the first energy at which ε₁ rises through zero with an ε₂ under 2, or under 5 if that zero is sharp. The strongest peak of energy loss can lie far higher. Over 8 eV ε₁ often grazes zero, so the plasmon can be many eV wide, and another zero could have counted. Its energy hasn't been tested against measurement."], "values": {"unscreened_plasma_energy_of_free_electrons_eV": 3.83, "lowest_plasmon_eV": 12.17, "interband_onset_eV": null, "reflectance_percent": {"450 nm": 41, "550 nm": 52, "633 nm": 42, "650 nm": 36}, "permittivity_at_633_nm": {"ε1": 11, "ε2": 13}, "dip_in_reflectance": {"wavelength_nm": 680, "reflectance_percent": 30}, "interband_ε2": {"0.5 eV": 40, "0.75 eV": 30, "1 eV": 23, "1.25 eV": 17, "1.5 eV": 15, "2 eV": 17, "3 eV": 9.5, "5 eV": 5.7}, "colour_CIELAB": {"L*": 77, "a*": -10, "b*": 8, "C*": 13}, "sunlight_absorbed_by_an_opaque_piece_percent": 48, "daylight_through_a_10_nm_film_percent": 26, "absorption_of_a_small_sphere_in_water_um2_per_um3": {"400 to 700 nm": 19, "700 to 1350 nm": 9.3}, "mean_interband_ε2_from_800_to_2500_nm": 24}, "structure": {"cell": {"a": 6.489}, "sites": [["Li", "4a", 0, 0, 0], ["Sc", "4c", 0.25, 0.25, 0.25], ["Mg", "4d", 0.75, 0.75, 0.75], ["Pt", "4b", 0.5, 0.5, 0.5]], "relaxed_in": "r²SCAN", "starting_structure": "a calculated one from the Alexandria database"}, "ground_state": {"method": "r²SCAN", "program": "dft", "energy_above_hull_meV_per_atom": 21, "magnetic_order": "none"}, "notes_on_the_results": {"notes": ["The mean ε₁ first rises through zero at 1.76 eV, but with an ε₂ of 7.6 that is too damped to count as a plasmon. The lowest zero that is sharp, or has little loss, is the plasmon at 12.17 eV.", "Up to 8 eV, the mean ε₂ of the transitions between bands has local peaks of 20 at 2.2 eV, 13 at 3.7 eV and 10 at 5.5 eV. It is already over 1 at 0.3 eV, the lowest energy that is looked at, so no onset is given. A clear window, in which it stays under 1 just above the plasmon, is looked for only where the plasmon lies under 5 eV.", "Between 0.5 and 5 eV, a small sphere of it in water absorbs with its most prominent peak at 4.56 eV, where its cross-section for each volume is 79 μm² per μm³ and ε is −1.5 + 5.4i. The sphere's plasmon needs ε₁ near −3.5 and a small ε₂."]}, "run_times": {"this_property": ["r²SCAN single point with independent-particle optics (4 atoms, 1,024 k-points, 53 bands, k·p interpolation between the k-points): 27 s on 4 vCPUs (Intel Xeon)."]}}